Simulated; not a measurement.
{"subject": "Diffusion of one Cu adatom on W(100)", "series": ["Adatoms on W(100), in which the adatom changes", "Cu adatoms on metals' bcc (100) faces, in which the substrate's metal changes"], "substrate": "The cell has W₉₆ and one adatom, in 12.65 × 12.65 Å at 90°, and is 23.4 Å high. It was cut from the bcc crystal (a = 3.162 Å in r²SCAN+rVV10), and its lowest 32 atoms are held. The clean slab was relaxed in each semilocal method, also from one random shake, after which it distorted by up to 0.27 Å in r²SCAN+rVV10 (which lowers the cell by 1.60 eV). Each method keeps its own lowest structure, and the others' began from r²SCAN+rVV10's. No other reconstruction was tried, whatever the real face does.", "method": {"r²SCAN+rVV10": "Plane-wave PAW in the DFT code, with a cutoff of 450 eV (the middle of a smooth one), 3 × 3 k-points centred on Γ, Gaussian smearing of 0.15 eV extrapolated to zero, and a dipole correction. Sites and saddles were run without spin, unless a test of each found a lower magnetic state. Each site and saddle is converged to 0.03 eV/Å on DFT's own forces, and each saddle's DFT curvature along its path is negative or nearly zero, unless a doubt says otherwise. Forces had an SCF tolerance of 1e-6 eV an atom, which is looser than the default. Each energy had the default, and the program's search for lower electronic states. In a magnetic slab that search keeps the order of the slab's moments.", "PBEsol": "Converged in the same way at its own lattice constant (-0.2%), with a cutoff of 420 eV. Its points began at r²SCAN+rVV10's, and it had no search of its own for other sites or paths.", "RPBE": "Converged in the same way at its own lattice constant (+1.1%), with a cutoff of 420 eV. Its points began at r²SCAN+rVV10's, and it had no search of its own for other sites or paths.", "search": "The learned potential PET-MAD-S v1.6.0, corrected to this case's 21 r²SCAN+rVV10 points, proposed the structures. From 9 unlike places it found 1 site and traced 2 paths between sites, and 4 exchanges with one surface atom, of which DFT followed the lowest if it came within about 0.6 eV of the hops. Every energy here is DFT's, but which sites a saddle joins, and the stability of each point in other directions, rest on that corrected potential. An exchange that DFT didn't follow can still end far below the adatom's lowest site.", "left_out": "The energies have no zero-point or thermal part, and no spin–orbit coupling. The cell is neutral, and the surface has no defects but those named."}, "known_errors": ["Against 87 measured barriers on flat faces, mostly of metals, r²SCAN+rVV10's median error is 26% (0.08 eV), more often too high than too low, which misses our mark of 20%. Between cases that share an adatom or a substrate and differ by over 0.1 eV, it has the right order in 169 of 186 pairs, with a mean error of 47% of the mean difference. The measurements have errors too, and those of different laboratories sometimes differ severalfold. On the 67 that all three have, the median errors are 25% in r²SCAN+rVV10, 26% in PBEsol and 19% in RPBE.", "Against 26 measured adsorption energies of metal atoms, nearly all on metals, r²SCAN+rVV10's median error is 26% (0.53 eV; always guessing the measured median gives 15%), and it binds too strongly in 21. That misses our mark of 10%.", "A harder search from other starts, begun on another potential, was made for 24 random cases of this sort. It changed none of 31 barriers by over 0.03 eV, and 2 more had a value in only one of the searches. Rearranged structures are only met by chance, and it met one over 0.1 eV below the usual search's lowest in 1 of those cases. In one its lowest site was 1.6 eV (20%) higher.", "In 15 random cases on flat metals, two more layers with a finer k-mesh and more vacuum changed barriers by a mean of 0.01 eV (2% of their mean size) and at most 0.03 eV, and adsorption energies by a mean of 0.04 eV (1% or less of their mean size) and at most 0.14 eV. In 1 case the larger cell gave no barrier. In one more the two cells' lowest sites were unlike structures, 2.8 eV apart.", "In 11 random cases on flat metals, a wider cell changed barriers by a mean of 0.01 eV (3% of their mean size) and at most 0.07 eV, and adsorption energies by a mean of 0.04 eV (1% of their mean size) and at most 0.11 eV. In one more the two cells' lowest sites were unlike structures, 1.1 eV apart."], "meanings": "An adsorption energy is from the clean slab and the free atom, and is negative where the atom binds. A barrier for hopping is the highest saddle on the lowest route that was found from the adatom's lowest site to a copy of it, less that site's energy. A structure counts as rearranged, and not as a site, if an atom of the slab has left its place, or if the adatom lies over 2 Å below where it would touch the slab from above (by covalent radii).", "doubts": ["Some of these results are doubtful; see the notes after them."], "energies_eV": {"barrier for hopping, in the easiest direction": {"r²SCAN+rVV10": 0.76, "PBEsol": 0.825, "RPBE": 0.506}, "barrier for hopping, in any other direction": {"r²SCAN+rVV10": 0.814, "PBEsol": 0.858, "RPBE": 0.625}, "adsorption energy": {"r²SCAN+rVV10": -4.326, "PBEsol": -4.313, "RPBE": -3.35}}, "agreement_between_methods": ["The barrier for hopping spans 0.319 eV among these 3 methods, or 46% of their mean size.", "The adsorption energy spans 0.976 eV among these 3 methods, or 24% of their mean size.", "They agree on the sign of each energy that more than one of them gives."], "rates_per_second": {"about": "At 25, 100, 250 and 400 °C, for crossing one copy of that saddle from the site that its barrier counts from, by transition-state theory with no tunnelling or recrossing. Every method takes r²SCAN+rVV10's prefactors, which treat the adatom alone, on a held slab, as a quantum harmonic oscillator. The prefactors haven't been checked against measurements, and an error of 0.1 eV in a barrier changes a rate 49-fold at 25 °C and 5.6-fold at 400 °C.", "hopping, in the easiest direction": {"prefactor": "3.6e12, 3.6e12, 3.6e12, 3.6e12 (from vibrations of 3.4, 3.8 and 4.6 THz at the site, and 2.9 and 5.6 THz across the saddle)", "r²SCAN+rVV10": "5.1e-1, 1.9e2, 1.7e5, 7.3e6", "PBEsol": "4.1e-2, 2.6e1, 4.0e4, 2.4e6", "RPBE": "1.0e4, 5.2e5, 4.8e7, 5.8e8", "fastest_over_slowest": "2.5e5, 2.0e4, 1.2e3, 2.4e2"}, "hopping, in any other direction": {"prefactor": "3.3e12, 3.3e12, 3.3e12, 3.3e12 (from vibrations of 3.4, 3.8 and 4.6 THz at the site, and 3.8 and 4.7 THz across the saddle)", "r²SCAN+rVV10": "5.8e-2, 3.4e1, 4.8e4, 2.7e6", "PBEsol": "1.0e-2, 8.6e0, 1.8e4, 1.2e6", "RPBE": "9.1e1, 1.2e4, 3.2e6, 6.9e7", "fastest_over_slowest": "8.7e3, 1.4e3, 1.8e2, 56"}}, "routes_in_r²SCAN+rVV10": {"barrier for hopping, in the easiest direction": "On the corrected potential the route has 2 moves, of 3.5 and 3.5 Å, and advances by (-3.2, -3.2) Å.", "barrier for hopping, in any other direction": "On the corrected potential the route has 2 moves, of 2.8 and 3.5 Å, and advances by (-3.2, 3.2) Å."}, "sites_and_saddles_in_r²SCAN+rVV10": {"lowest site": {"place": "a fourfold hollow", "nearest_neighbours_A": "1 W at 2.59, 1 W at 2.60, 2 W at 2.65, 1 W at 2.74", "height_over_the_clean_slab's_outermost_atom_A": 1.26, "most_displaced_atom_of_the_slab": "W, by 0.06 Å", "adatom's_Bader_charge_e": -0.44, "adatom's_Hirshfeld_moment_muB": 0.0, "cell's_moment_muB": 0.43, "change_in_the_work_function_eV": 0.07, "atoms_around_the_adatom_A": "Cu 0.00 0.00 0.00; W -1.61 1.61 -1.22; W 1.61 -1.61 -1.26; W -1.28 -1.95 -1.25; W 1.95 1.28 -1.25; W 0.15 -0.15 -2.74; W -2.96 -0.20 -2.74; W 0.20 2.96 -2.74"}, "saddle of the hop in the easiest direction": {"energy_over_the_lowest_site_eV": 0.76, "place": "a bridge", "nearest_neighbours_A": "2 W at 2.51", "height_over_the_clean_slab's_outermost_atom_A": 2.14, "most_displaced_atom_of_the_slab": "W, by 0.05 Å", "adatom's_Bader_charge_e": -0.27, "adatom's_Hirshfeld_moment_muB": 0.0, "cell's_moment_muB": 13.68, "change_in_the_work_function_eV": -0.13, "adatom's_rough_share_of_the_motion_along_the_path": 0.99, "atoms_around_the_adatom_A": "Cu 0.00 0.00 0.00; W -0.17 -1.36 -2.10; W 0.17 1.37 -2.10; W -1.61 0.02 -3.63; W 1.61 -0.02 -3.63; W -2.94 -1.77 -2.12; W 2.94 1.77 -2.12"}, "saddle of the hop in another direction": {"energy_over_the_lowest_site_eV": 0.814, "place": "a bridge", "nearest_neighbours_A": "2 W at 2.51", "height_over_the_clean_slab's_outermost_atom_A": 1.8, "most_displaced_atom_of_the_slab": "W, by 0.09 Å", "adatom's_Bader_charge_e": -0.27, "adatom's_Hirshfeld_moment_muB": 0.01, "cell's_moment_muB": 13.68, "change_in_the_work_function_eV": -0.04, "adatom's_rough_share_of_the_motion_along_the_path": 0.97, "atoms_around_the_adatom_A": "Cu 0.00 0.00 0.00; W -1.76 0.17 -1.79; W 1.76 -0.17 -1.79; W -0.03 -1.55 -3.31; W 0.03 1.55 -3.31; W 1.38 -2.90 -1.76; W -1.38 2.90 -1.76; W -1.40 -3.32 -1.80; W 1.40 3.32 -1.80"}}, "clean_surface": {"work_function_eV": {"r²SCAN+rVV10": 4.43, "PBEsol": 4.42, "RPBE": 4.17}, "top_layer's_d_band_centre_from_the_Fermi_level_eV": {"r²SCAN+rVV10": {"W": 0.11}}, "largest_Hirshfeld_moment_of_an_atom_muB": {"r²SCAN+rVV10": 0.47, "PBEsol": 0.0, "RPBE": 0.0}}, "free_atom": {"moment_muB": {"r²SCAN+rVV10": 1.0, "PBEsol": 1.0, "RPBE": 1.0}}, "notes_on_the_results": {"doubts": ["For the clean slab, the program warned in r²SCAN+rVV10 that a lower electronic state was seen but not reached.", "The clean slab is magnetic in r²SCAN+rVV10 (up to 0.47 μB on an atom), but not in PBEsol and RPBE. That magnetism may be an error of the functional, which its values then carry."]}, "run_times": ["r²SCAN+rVV10 relaxation of a bulk metal in the DFT code (1 atoms): 9 s on 8 vCPUs (AMD EPYC).", "r²SCAN+rVV10 relaxation of a clean slab (96 atoms): 1,709 s on 16 vCPUs (AMD EPYC).", "search for sites and paths on the learned potential PET-MAD-S v1.6.0 (97 atoms): 246 s on 8 vCPUs (AMD EPYC).", "r²SCAN+rVV10 single points that steer the search in the DFT code, 4 runs (97 atoms): 60 to 265 s each on 16 vCPUs (AMD EPYC).", "search for sites and paths on the learned potential PET-MAD-S v1.6.0, corrected to the DFT points so far, 2 runs (97 atoms): 188 to 268 s each on 8 vCPUs (AMD EPYC, Intel Xeon).", "r²SCAN+rVV10 points that settle a minimum, and its search for lower states, in the DFT code (97 atoms): 2,786 s on 16 vCPUs (AMD EPYC).", "r²SCAN+rVV10 points that settle a saddle, and its search for lower states, in the DFT code, 2 runs (97 atoms): 3,458 to 12,547 s each on 16 vCPUs (AMD EPYC).", "r²SCAN+rVV10 single point of a clean slab, with the search for lower states, in the DFT code (96 atoms): 4,902 s on 16 vCPUs (AMD EPYC).", "r²SCAN+rVV10 states of a free atom in the DFT code (1 atoms): 31 s on 8 vCPUs (AMD EPYC).", "r²SCAN+rVV10 single points for the adatom's vibrations in the DFT code, 3 runs (97 atoms): 891 to 1,556 s each on 16 vCPUs (AMD EPYC).", "PBEsol relaxation of a bulk metal in the DFT code (1 atoms): 8 s on 8 vCPUs (AMD EPYC).", "PBEsol relaxation of a clean slab, 2 runs (96 atoms): 51 to 537 s each on 16 vCPUs (AMD EPYC).", "PBEsol single point of a clean slab, with the search for lower states, in the DFT code (96 atoms): 509 s on 16 vCPUs (AMD EPYC).", "PBEsol states of a free atom in the DFT code (1 atoms): 11 s on 8 vCPUs (AMD EPYC).", "PBEsol points that settle a minimum, and its search for lower states, in the DFT code (97 atoms): 542 s on 16 vCPUs (AMD EPYC).", "PBEsol points that settle a saddle, and its search for lower states, in the DFT code, 2 runs (97 atoms): 531 to 709 s each on 16 vCPUs (AMD EPYC).", "RPBE relaxation of a bulk metal in the DFT code (1 atoms): 7 s on 8 vCPUs (AMD EPYC).", "RPBE relaxation of a clean slab, 2 runs (96 atoms): 40 to 506 s each on 16 vCPUs (AMD EPYC).", "RPBE single point of a clean slab, with the search for lower states, in the DFT code (96 atoms): 444 s on 16 vCPUs (AMD EPYC).", "RPBE states of a free atom in the DFT code (1 atoms): 11 s on 8 vCPUs (AMD EPYC).", "RPBE points that settle a minimum, and its search for lower states, in the DFT code (97 atoms): 586 s on 16 vCPUs (AMD EPYC).", "RPBE points that settle a saddle, and its search for lower states, in the DFT code, 2 runs (97 atoms): 474 to 659 s each on 16 vCPUs (AMD EPYC)."]}